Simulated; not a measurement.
{"formula": "Pd4CuTe", "space_group": "Cmcm", "property": "Bader charges", "method": {"name": "r²SCAN, with Bader's analysis of the density", "program": "our DFT code", "known_error": "In our tests on over 100 crystals, our DFT code's and VASP's mean charges of an element differed by 0.01 e in the median, and by about 0.3 e at most, in perchlorates, where our DFT code's match a calculation with all the electrons."}, "notes": ["A Bader charge is not an oxidation state: in a salt it's usually smaller, and in an alloy it also counts how the atoms share the space.", "Our own script averages the atoms' charges, and gives any maximum of the density on a bond between two like atoms of a non-metal or metalloid to those atoms.", "Electrons between the atoms, as in an electride, count as an atom's unless the density has a maximum there.", "The values leave out spin–orbit coupling."], "structure": {"cell": {"a": 4.065, "b": 12.255, "c": 7.502}, "sites": [["Pd", "4a", 0, 0, 0], ["Pd", "4c", 0, 0.1619, 0.25], ["Pd", "8f", 0, 0.3407, 0.0082], ["Cu", "4c", 0, 0.5133, 0.25], ["Te", "4c", 0, 0.8314, 0.25]], "relaxed_in": "r²SCAN", "starting_structure": "a calculated one from the Alexandria database"}, "values": {"mean_charges_e": {"Pd": -0.15, "Cu": 0.28, "Te": 0.31}, "mean_basin_volumes_Å3": {"Pd": 15.7, "Cu": 11.7, "Te": 18.8}}, "ground_state": {"method": "r²SCAN", "program": "our DFT code", "energy_above_hull_meV_per_atom": 46, "magnetic_order": "none"}, "run_times": {"this_property": ["Our DFT code, r²SCAN single point with Bader charges (12 atoms, 480 k-points): 70 s on 4 vCPUs (Intel Xeon)."]}}